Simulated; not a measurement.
{"formula": "Nb4FeGe3", "space_group": "I4/mcm", "property": "magnetic ground state among collinear orders", "method": {"name": "r²SCAN", "program": "dft", "known_error": "On metals of V to Ni other than oxides and halides in our tests, it told rightly whether a magnet has a net moment or is an antiferromagnet in 82 of 96, made strong magnets' net moments 14% too large on average, and gave moments to 13 of 22 that have no magnetic order. Its competing phases and elements may have used any of our builds. Put on one zero, their energies agreed within 0.13 meV per atom in nine of ten, but about one magnetic run in fifty ended in another state."}, "notes": ["The moments are spins alone, and a site's is that within a sphere whose radius is about 0.4 of its atom's shortest bond.", "Moments that are too large can reverse the polarisation's sign, as they do in iron.", "r²SCAN puts the magnetic metals Cr, Fe and Co too low in energy beside many of their compounds, so one that has been made can seem unstable, most of all where that element is among its competing phases.", "In our tests r²SCAN made most magnetic metals' net moments too large, a few by over half. A weak moment can be several times too large, and even a large one may not be real."], "caution": "Some of these results are doubtful; see the notes after them.", "structure": {"cell": {"a": 10.1, "c": 4.979}, "sites": [["Nb", "16k", 0.0819, 0.2204, 0], ["Fe", "4b", 0, 0.5, 0.25], ["Ge", "4a", 0, 0, 0.25], ["Ge", "8h", 0.1554, 0.6554, 0]], "relaxed_in": "r²SCAN", "starting_structure": "a calculated one from the Alexandria database"}, "values": {"magnetic_order": "ferromagnetic", "kind_of_order_is_decided_in_this_method": false, "net_moment_μB_per_formula_unit": 2.78, "magnetisation_T": 0.26, "site_moments_μB": {"Fe": 2.85}, "spin_polarisation_at_fermi_level_percent": -23, "list_of_orders": [{"order": "parallel spins", "energy_meV_per_magnetic_atom": 0}, {"order": "spins opposed in none of the Fe–Fe pairs at 2.49 Å and half at 7.14 Å", "energy_meV_per_magnetic_atom": 1.0}, {"order": "spins opposed in none of the Fe–Fe pairs at 2.49 Å and 1/4 at 7.14 Å", "energy_meV_per_magnetic_atom": 1.8}, {"order": "spins opposed in none of the Fe–Fe pairs at 2.49 Å and all at 7.14 Å", "energy_meV_per_magnetic_atom": 25}, {"order": "spins opposed in all of the Fe–Fe pairs at 2.49 Å and half at 7.14 Å", "energy_meV_per_magnetic_atom": 452}]}, "ground_state": {"method": "r²SCAN", "program": "dft", "energy_above_hull_meV_per_atom": 17}, "notes_on_the_results": {"notes": ["By their coarse meshes of k-points, the list's energies can be several meV off.", "The polarisation is averaged over about 0.1 eV, and is negative since it favours the minority spin.", "The magnetic order is undecided, since the lowest states are too close to rank with confidence. One of them has opposed spins and no net moment, and the values are for another.", "This is the lowest state found from nine collinear starts. The list's distances and energies, per Fe, are from rougher runs with fewer k-points, on the structure relaxed from parallel spins. With the two compared states relaxed and with the full k-points, the best other state lies 2.5 meV per Fe higher. The list leaves out further states, from +167 up."]}}